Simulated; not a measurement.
{"subject": "MgZnO₂ with Ce on 12.5% of the Zn sites (2.6×10²¹ cm⁻³)", "series": ["Dopants on 12.5% of the Zn sites of MgZnO₂ (2.6×10²¹ cm⁻³)", "Ce on Zn in MgZnO₂"], "host": {"name": "MgZnO₂", "space_group": "Pmc2_1", "conventional_vectors_ang": {"a": [-3.265, 0.0, 0.0], "b": [0.0, 5.614, 0.0], "c": [0.0, 0.0, -5.153]}, "about": "Its lattice was relaxed beforehand in our DFT code, with r²SCAN. It's an ordered model of an alloy whose real crystals are usually disordered.", "conduction_edge_at": "Γ", "valence_edge_at": "Γ"}, "cell": {"about": "One neutral dopant in a periodic cell with the undoped lattice, so the dopants form an ordered array, all of them substitutional, with no pairs, clusters or compensating defects. It doesn't show whether so much can be dissolved, or how much of it would be active in a real sample. In particular, one neutral dopant can't form a negative DX centre by taking another's electron.", "formula": "Mg8Zn7O16Ce", "nearest_dopants_apart_ang": 7.6, "vectors_ang": [[0.0, -5.614, 5.153], [0.0, 5.614, 5.153], [-6.529, 0.0, -5.153]]}, "structure": {"method": "r²SCAN in VASP 6.6.1 (our patched build), on a k-mesh of 4×4×4, shifted off Γ, with our own optimiser. PBEsol first relaxed 6 starts with no symmetry in a cell of 64 atoms: the dopant on its site, with its neighbours moved out or in, with a bond broken in either of two ways, and shaken. r²SCAN then relaxed the lowest few there, each with the symmetry that it nearly had, and the best once more with no symmetry and a bond stretched. That search was repeated in a cell of 32 atoms, where free electrons cost more, and its best form, if new, was tried too. The lowest, and up to five others that might be lower at this concentration, were then relaxed in this cell. A form with less symmetry is taken only if it's lower by about 0.03 eV. In r²SCAN, a dopant whose valence differs from the replaced atom's began with a moment, and unless one is given lost it, or was lower without it. A hybrid's own relaxation, which wasn't run, might trap a carrier that this leaves free. On a k-mesh of 6×6×6, shifted off Γ, the best form's forces were large, so it was relaxed again there.", "known_error": "The search can miss a lower form for a dopant with two or more spare electrons. ", "site": "Zn site, beside 4 O", "point_group": "m", "keeps_the_site's_symmetry": true, "dopant's_move_ang": 0.11, "bonds_ang": ["O 2.227", "O 2.231", "O 2.231", "O 2.276"], "moment_bohr_magnetons": 1.15, "the_replaced_atom's_bonds_ang": ["O 1.972", "O 1.983", "O 1.983", "O 1.991"], "atoms_near_the_dopant_ang": ["Ce 0.000 0.000 0.000", "O 0.000 2.142 0.611", "O -1.819 -1.115 0.651", "O 1.819 -1.115 0.651", "O 0.000 -0.037 -2.276", "O 0.000 -0.012 2.882", "Zn -3.246 0.007 -0.113", "Zn 3.246 0.007 -0.113", "Mg 1.700 -0.982 2.602", "Mg -1.700 -0.982 2.602", "Zn 0.000 1.974 2.599", "Mg -1.658 2.850 -0.090", "Mg 1.658 2.850 -0.090", "Zn 0.000 1.895 -2.763", "Mg 1.711 -2.908 -0.089", "Mg -1.711 -2.908 -0.089", "Mg -1.656 -0.920 -2.808", "Mg 1.656 -0.920 -2.808", "O 0.000 -3.704 0.406", "O -3.200 1.850 0.522", "O 3.199 1.850 0.522", "O -1.616 2.760 -2.033", "O 1.616 2.760 -2.033", "O 1.667 -2.729 -2.040", "O -1.667 -2.729 -2.040"]}, "lattice_strain": {"method": "r²SCAN in VASP 6.6.1 (our patched build): the doped cell's stress, less the undoped cell's and corrected for the plane waves' cutoff and the forces left on its atoms, over the host's stiffness. This is the strain that would free the cell, to first order, averaged over the dopant's orientations. It includes the free carriers' own effect. The bands below are at the undoped lattice, and the gap's further change is the undoped host's under this strain, in r²SCAN.", "known_error": "Against measured lattices, for 17 dopants in Si, Ge, diamond, GaAs, GaSb and two oxides, the median error in the strain over the dopants' density was 0.25 Å³, or 9%, with every sign right, which passed our check. In those oxides, Nb's in SrTiO₃ was 1% too large, and Sn's in In₂O₃ 37% too small. It has no layered host. ", "mean_linear_strain_percent": 1.541, "by_axis_percent": {"along a": 1.289, "along b": 2.159, "along c": 1.176}, "linear_strain_over_the_dopants'_density_ang3": 5.82, "gap's_further_change_eV": -0.15}, "bands": {"method": "Each method is a self-consistent run in VASP 6.6.1 (our patched build) on the structure above, with a Gaussian smearing of 0.08 eV and no spin–orbit coupling. Our own script unfolds its orbitals by projecting them on the host's Bloch states. A doped cell's band edge is where most of the weight of the host's edge state has gone, so the dopant's own states may lie in the gap beyond it. Where the dopant splits degenerate states, an edge or valley is the mean of those that fold onto one k-point of the cell. Changes are from the same cell with no dopant, and an edge's own shift is against the mean potential at the cores of the host's atoms beyond the dopant's neighbours. A share on an atom is that of the weight within all the atoms' spheres. Carriers count as free where over half of their orbital (or 35%, if that gives a whole number of them) lies on the host's few states nearest the edge, or nearly all on its nearest dozen, and the edge itself holds some. Two filled orbitals that share one such state evenly count as one. The plane waves reach 430 eV, with the PAW files Ce_GW, Mg_GW, O_GW and Zn_GW. The undoped host's Fermi surface for that many carriers comes from fine k-meshes of its primitive cell, in the same method, at 0 K, and gives the rigid bands' values. The unfolded band's shift and slope at one pair of k-points then give the values with the dopant, and those with the same carriers in a uniform background in its place. Those points lie away from the array's Bragg planes, on HSE06's surface for the nearest of 0.5, 1, 2 or 3 carriers in the cell. An ordered array also slows an orbital just by mixing in the host's states that it folds nearby, as a random alloy wouldn't. So the slope is divided by that which the same mixture of up to 14 of the nearest would have in the rigid bands. The Fermi level and the edges keep the array's repulsion between those states, except among nearly level ones, whose mean is taken. The optical mass is ne²/ε₀ωp², with ωp unscreened, so a measured plasma edge lies lower by about √ε∞. It has no enhancement by phonons. None of these functionals has the carriers' dynamical screening, which narrows a real doped crystal's gap, and only the hybrid has part of their exchange. The absorption edge is the lowest vertical transition that the carriers don't block, whether or not it's allowed, with no excitons or band tails. The band that holds no carriers is taken to shift as its edge does. The array folds host states near the conduction edge onto each other, and the dopant's self-consistent potential mixes them. The scattering potential is the root-mean-square matrix element between those that first become nearly level, about 1.88 eV from the edge and 0.96 Å⁻¹ apart, times the cell's volume. Where a second band is nearly level at the same wavevector, the mean includes the element with it too, which may be zero by symmetry. In the Born approximation the rate of scattering between them goes as its square. It isn't a mobility, and says nothing of scattering between other states. It's left out where the dopant mixes them strongly with further levels. Levels are from the doped cell's valence edge, and their ranges are over the k-points that were run. The dopant's own are the states with over a quarter of their weight on it, within the energies that were looked at. For these levels, an edge that isn't well defined is taken as the undoped cell's, aligned by the potential at the cores, or, in a cell with no free carriers or partly filled band, as its lowest empty level, if that is higher.", "known_error": "The masses missed our check against measured plasma energies: for 10 pairs of host and dopant, HSE06's median error was 32%, and the meta-GGAs' 19 to 34%. In HSE06, Mo in In₂O₃ got no mass, and counts as a miss. P in Ge was within 1%, Sn in In₂O₃ about 10% too light, C in GaAs 45% too heavy, and Nb in SrTiO₃ 65% too light. Two labs' masses for Al in ZnO themselves differ by a factor of 1.8. The rise of the absorption edge, or of the Fermi level over the valence edge, missed our check: for 10 donors in oxides and GaN, HSE06's was always above the measured one, by a median of 0.24 eV, or 82%, and the meta-GGAs' by 0.23 to 0.29 eV. It had the right order in 39 of the 41 pairs of one lab's samples that differ by over 0.05 eV. The gap's narrowing by carriers missed our check: for Si in β-Ga₂O₃ and Zn in GaAs, HSE06 gave only about 12% of that inferred from measurements, and the meta-GGAs about 5%. Which of a dopant's carriers are bound, and its own levels, weren't checked against measurements, and one dopant in a cell can't be a mixture of charge states. Mo on 6.25% of In₂O₃'s In sites has no free electrons here in HSE06, though measured Mo-doped films have 2 to 5×10²⁰ cm⁻³. In our tests on F in ZnO and Al in Si, a cutoff of 620 eV with finer grids moved the meta-GGAs' change of gap, Fermi level and mass by at most 1%. For Al in 54 atoms of Si, a finer k-mesh moved HSE06's by 3%, 1% and under 1%. The array's shape matters. For 147 dopants in two shapes of cell, scaled to one concentration, r²SCAN's change of gap differed by a median of 0.012 eV (28% of it), and for one in ten by over 0.04 eV, or more than its own size. Between two shapes of cell, for 120 donors and acceptors in r²SCAN, the dopant's effect on the Fermi level differed by a median of 0.006 eV (2% of its depth), and for one in ten by over 0.04 eV (9%). Its effect on the mass differed by under 4% of the mass for nine in ten. ", "HSE06, a screened hybrid": {"k_mesh": "3×3×3, through Γ", "spin": "It was started with a moment, and the array's moments are all parallel. An edge's level is the two spins' mean.", "outcome": "Each dopant gives 1 free electron to the host's conduction band, or 2.6×10²¹ cm⁻³.", "moment_bohr_magnetons": {"in_the_dopant's_sphere": 0.93, "in_its_neighbours'": -0.03}, "undoped_gap_eV": 3.845, "gap_change_eV": -0.034, "conduction_edge": {"shift_eV": -0.178, "weight_kept_percent": 86, "on_the_dopant_percent": 4.6, "minority_spin_over_majority_eV": 0.026}, "valence_edge": {"shift_eV": -0.144, "weight_kept_percent": 85, "on_the_dopant_percent": 0.3, "split_in_the_majority_spin_between": [{"shift_eV": -0.514, "weight_percent": 10}, {"shift_eV": -0.094, "weight_percent": 74}], "minority_spin_over_majority_eV": 0.002}, "free_electrons": {"with_the_dopant": {"fermi_level_above_the_conduction_edge_eV": 1.541, "fermi_level_above_the_valence_edge_eV": 5.353, "absorption_edge's_rise_eV": 1.527, "optical_mass_in_electron_masses": 0.581, "unscreened_plasma_energy_eV": 2.51}, "undoped_in_a_uniform_background": {"gap_change_eV": -0.304, "fermi_level_above_the_conduction_edge_eV": 1.692, "absorption_edge's_rise_eV": 1.409, "optical_mass_in_electron_masses": 0.547, "unscreened_plasma_energy_eV": 2.58}, "undoped_with_rigid_bands": {"fermi_level_above_the_conduction_edge_eV": 1.589, "absorption_edge's_rise_eV": 1.609, "optical_mass_in_electron_masses": 0.575, "optical_mass_by_axis": {"along a": 0.566, "along b": 0.584, "along c": 0.574}, "unscreened_plasma_energy_eV": 2.52, "states_at_the_fermi_level_per_eV_cm3": 3.3e+21}}, "band_at_the_fermi_surface": {"slope_over_the_undoped_band's": 0.99, "with_only_the_seven_nearest_put_down_to_the_array": 0.98, "with_the_array's_own_slowing": 0.93, "weight_kept_percent": 83, "on_the_dopant_percent": 9.1, "mostly_in_its_shell": "f", "on_the_replaced_atom_when_undoped_percent": 3.9}, "scattering_potential_for_electrons_eV_ang3": 17.0, "impurity_bands_in_the_gap": [{"spin": "majority", "mean_eV": 2.63, "range_eV": [2.62, 2.63], "filled_percent": 100, "on_the_dopant_percent": 99, "on_its_neighbours_percent": 0, "can_hold_electrons": 1}], "dopant's_own_levels": [{"shell": "f", "lies": "in the gap", "spin": "majority", "mean_eV": 2.63, "range_eV": [2.62, 2.63], "filled_percent": 100, "on_the_dopant_percent": 99}], "energies_looked_at_eV": [-1.1, 7.3]}, "r²SCAN, a meta-GGA": {"k_mesh": "6×6×6, shifted off Γ", "spin": "It was started with a moment, and the array's moments are all parallel. An edge's level is the two spins' mean.", "outcome": "States that aren't host-like lie at the Fermi level and pin it, so each dopant gives about 0.75 free electrons to the host's conduction band, or 2.0×10²¹ cm⁻³. That is our estimate of what the band holds once it has one Fermi level with those states, whose own levels are held fixed. The run's coarse k-mesh counts 0.74. It's more sensitive still to the dopant's bonds, which are r²SCAN's in every method. ", "moment_bohr_magnetons": {"cell": 1.15, "in_the_dopant's_sphere": 0.94, "in_its_neighbours'": -0.04}, "undoped_gap_eV": 2.657, "gap_change_eV": 0.218, "conduction_edge": {"shift_eV": 0.088, "weight_kept_percent": 81, "on_the_dopant_percent": 6.9, "minority_spin_over_majority_eV": 0.063}, "valence_edge": {"shift_eV": -0.13, "weight_kept_percent": 85, "on_the_dopant_percent": 0.3, "split_in_the_majority_spin_between": [{"shift_eV": -0.478, "weight_percent": 8}, {"shift_eV": -0.097, "weight_percent": 77}], "minority_spin_over_majority_eV": 0.003}, "free_electrons": {"with_the_dopant": {"fermi_level_above_the_conduction_edge_eV": 1.352, "fermi_level_above_the_valence_edge_eV": 4.228, "absorption_edge's_rise_eV": 1.583}, "undoped_with_rigid_bands": {"fermi_level_above_the_conduction_edge_eV": 1.353, "absorption_edge's_rise_eV": 1.367, "optical_mass_in_electron_masses": 0.557, "optical_mass_by_axis": {"along a": 0.548, "along b": 0.568, "along c": 0.556}, "unscreened_plasma_energy_eV": 2.22, "states_at_the_fermi_level_per_eV_cm3": 2.9e+21}, "rigid_bands'_change_with_spin_orbit_coupling": {"fermi_level's_depth_eV": 0.0, "optical_mass_percent": 0}}, "dopant's_own_levels": [{"shell": "f", "lies": "in the conduction band", "spin": "majority", "mean_eV": 4.22, "range_eV": [3.57, 4.65], "filled_percent": 49, "on_the_dopant_percent": 87}, {"shell": "f", "lies": "in the conduction band", "spin": "majority", "mean_eV": 5.36, "range_eV": [4.72, 6.37], "filled_percent": 0, "on_the_dopant_percent": 86}, {"shell": "f", "lies": "in the conduction band", "spin": "minority", "mean_eV": 5.99, "range_eV": [4.87, 8.62], "filled_percent": 0, "on_the_dopant_percent": 77}], "energies_looked_at_eV": [-1.1, 6.4], "notes": ["We couldn't follow the unfolded band at the sampled k-points, where the dopant mixes strongly with it or another band crosses it, so it's given no mass, and its Fermi level takes the host's band as rigid beyond the edge."]}, "TASK, a meta-GGA made for band gaps": {"k_mesh": "6×6×6, shifted off Γ", "spin": "It was started with a moment, and the array's moments are all parallel. An edge's level is the two spins' mean.", "outcome": "The dopant mixes so strongly with the host's conduction band that its electrons are neither clearly free nor clearly bound, so they are given no number, Fermi level or mass.", "moment_bohr_magnetons": {"cell": 1.27, "in_the_dopant's_sphere": 1.05, "in_its_neighbours'": -0.06}, "undoped_gap_eV": 3.776, "conduction_edge": {"note": "It isn't well defined, since the dopant spreads its weight over levels that lie well apart."}, "valence_edge": {"shift_eV": -0.131, "weight_kept_percent": 85, "on_the_dopant_percent": 0.2, "split_in_the_minority_spin_between": [{"shift_eV": -0.489, "weight_percent": 8}, {"shift_eV": -0.093, "weight_percent": 77}], "minority_spin_over_majority_eV": 0.003}, "dopant's_own_levels": [{"shell": "f", "lies": "in the conduction band", "spin": "majority", "mean_eV": 4.85, "range_eV": [4.66, 5.28], "filled_percent": 81, "on_the_dopant_percent": 87}, {"shell": "f", "lies": "in the conduction band", "spin": "majority", "mean_eV": 5.89, "range_eV": [5.49, 7.17], "filled_percent": 0, "on_the_dopant_percent": 90}, {"shell": "f", "lies": "in the conduction band", "spin": "minority", "mean_eV": 6.82, "range_eV": [5.95, 9.43], "filled_percent": 0, "on_the_dopant_percent": 82}], "energies_looked_at_eV": [-1.2, 7.4]}, "LAK, a meta-GGA made for gaps and bonding": {"k_mesh": "6×6×6, shifted off Γ", "spin": "It was started with a moment, and the array's moments are all parallel. An edge's level is the two spins' mean.", "outcome": "Each dopant gives 1 free electron to the host's conduction band, or 2.6×10²¹ cm⁻³.", "moment_bohr_magnetons": {"cell": 1.15, "in_the_dopant's_sphere": 1.05, "in_its_neighbours'": -0.04}, "undoped_gap_eV": 2.852, "gap_change_eV": 0.246, "conduction_edge": {"shift_eV": 0.121, "weight_kept_percent": 83, "on_the_dopant_percent": 5.9, "minority_spin_over_majority_eV": 0.051}, "valence_edge": {"shift_eV": -0.125, "weight_kept_percent": 84, "on_the_dopant_percent": 0.2, "split_in_the_majority_spin_between": [{"shift_eV": -0.474, "weight_percent": 9}, {"shift_eV": -0.084, "weight_percent": 75}], "minority_spin_over_majority_eV": 0.004}, "free_electrons": {"with_the_dopant": {"fermi_level_above_the_conduction_edge_eV": 1.339, "fermi_level_above_the_valence_edge_eV": 4.438, "absorption_edge's_rise_eV": 1.596, "optical_mass_in_electron_masses": 0.735, "unscreened_plasma_energy_eV": 2.23}, "undoped_in_a_uniform_background": {"gap_change_eV": -0.029, "fermi_level_above_the_conduction_edge_eV": 1.561, "absorption_edge's_rise_eV": 1.545, "optical_mass_in_electron_masses": 0.595, "unscreened_plasma_energy_eV": 2.48}, "undoped_with_rigid_bands": {"fermi_level_above_the_conduction_edge_eV": 1.553, "absorption_edge's_rise_eV": 1.566, "optical_mass_in_electron_masses": 0.596, "optical_mass_by_axis": {"along a": 0.587, "along b": 0.606, "along c": 0.595}, "unscreened_plasma_energy_eV": 2.47, "states_at_the_fermi_level_per_eV_cm3": 3.4e+21}}, "band_at_the_fermi_surface": {"slope_over_the_undoped_band's": 0.82, "with_only_the_seven_nearest_put_down_to_the_array": 0.81, "with_the_array's_own_slowing": 0.76, "weight_kept_percent": 68, "on_the_dopant_percent": 27.0, "mostly_in_its_shell": "f", "on_the_replaced_atom_when_undoped_percent": 4.0}, "dopant's_own_levels": [{"shell": "f", "lies": "in the conduction band", "spin": "majority", "mean_eV": 3.7, "range_eV": [3.66, 3.75], "filled_percent": 100, "on_the_dopant_percent": 97}, {"shell": "f", "lies": "in the conduction band", "spin": "majority", "mean_eV": 4.49, "range_eV": [4.07, 4.67], "filled_percent": 27, "on_the_dopant_percent": 65}, {"shell": "f", "lies": "in the conduction band", "spin": "majority", "mean_eV": 5.63, "range_eV": [4.87, 7.28], "filled_percent": 0, "on_the_dopant_percent": 84}, {"shell": "f", "lies": "in the conduction band", "spin": "minority", "mean_eV": 6.39, "range_eV": [5.2, 8.58], "filled_percent": 0, "on_the_dopant_percent": 75}], "energies_looked_at_eV": [-1.1, 6.6], "notes": ["The mass with the dopant is rough, and may change much with the cell, since the band keeps only 54% of its weight at the sampled k-points."]}}, "run_times": ["PBEsol relaxation of a doped cell in VASP, 12 runs (32 to 64 atoms): 241 to 3,352 s each on 8 vCPUs (AMD EPYC, Intel Xeon).", "r²SCAN relaxation of a doped cell in VASP, 11 runs (32 to 64 atoms): 879 to 9,616 s each on 32 vCPUs (AMD EPYC, Intel Xeon).", "r²SCAN stress of the doped cell in VASP, 2 runs (32 atoms): 3,501 to 5,436 s each on 32 vCPUs (AMD EPYC).", "r²SCAN stress of the undoped cell in VASP (32 atoms): 444 s on 32 vCPUs (AMD EPYC).", "r²SCAN bands of the doped cell in VASP (32 atoms): 4,501 s on 32 vCPUs (AMD EPYC).", "r²SCAN bands of the undoped cell in VASP (32 atoms): 404 s on 32 vCPUs (AMD EPYC).", "r²SCAN bands of the undoped cell with carriers in a uniform background in VASP (32 atoms): 374 s on 32 vCPUs (Intel Xeon).", "TASK bands of the doped cell in VASP (32 atoms): 1,561 s on 32 vCPUs (AMD EPYC).", "TASK bands of the undoped cell in VASP (32 atoms): 360 s on 32 vCPUs (AMD EPYC).", "TASK bands of the undoped cell with carriers in a uniform background in VASP (32 atoms): 343 s on 32 vCPUs (AMD EPYC).", "LAK bands of the doped cell in VASP (32 atoms): 1,195 s on 32 vCPUs (AMD EPYC).", "LAK bands of the undoped cell in VASP (32 atoms): 574 s on 32 vCPUs (Intel Xeon).", "LAK bands of the undoped cell with carriers in a uniform background in VASP (32 atoms): 384 s on 32 vCPUs (AMD EPYC).", "HSE06 bands of the doped cell in VASP (32 atoms): 6,631 s on 32 vCPUs (Intel Xeon).", "HSE06 bands of the undoped cell in VASP (32 atoms): 1,768 s on 32 vCPUs (Intel Xeon).", "HSE06 bands of the undoped cell with carriers in a uniform background in VASP (32 atoms): 2,366 s on 32 vCPUs (AMD EPYC)."]}